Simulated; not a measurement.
{"formula": "CaNi5", "space_group": "P6/mmm", "property": "relaxed structure and formation energy", "method": {"name": "r²SCAN", "program": "dft", "known_error": "On magnetic metals in our tests, it missed measured formation enthalpies by 0.08 eV per atom and volumes by 2% on average."}, "notes": ["A learned potential took the relaxation's first steps, and DFT finished it. No distortion of lower symmetry was looked for, except any that an order of spins or orbitals brings, so the crystal may be unstable against one.", "The hull is built from a list of measured and predicted phases of these elements, in the same method. Most of those were relaxed by a learned potential and then loosely by DFT, which in a few left the potential's cell as it was.", "In our tests the cohesive energies of 22 transition metals missed by 0.4 eV per atom on average, and a compound carries its elements' errors in proportion.", "The states at the Fermi level are averaged over about 0.1 eV.", "A label such as Ni1 counts that element's sites, in the structure's order.", "The formation energy is relative to fcc Ca and ferromagnetic fcc Ni.", "r²SCAN can give a metal moments that are too large, or that the real one lacks, and can choose the wrong order."], "values": {"formation_energy_eV_per_atom": -0.078, "energy_above_hull_meV_per_atom": 1, "cohesive_energy_eV_per_atom": 4.3, "band_gap_eV": 0.0, "states_at_fermi_level_per_eV_per_atom": 0.87, "unenhanced_sommerfeld_coefficient_mJ_per_K2_per_mol_of_atoms": 2.05, "density_g_per_cm3": 6.9, "volume_Å3_per_atom": 13.38, "magnetic_order": "ferromagnetic", "kind_of_order_is_decided_in_this_method": true, "net_moment_μB_per_formula_unit": 2.58, "dimensions_of_bonding": 3, "is_polar": false, "nearest_neighbours_Å": {"Ni–Ni": 2.4, "Ca–Ni": 2.82}, "neighbours": {"Ca": "18 Ni (6 at 2.82 and 12 at 3.12 Å)", "Ni1": "9 Ni (6 at 2.40 and 3 at 2.82 Å) and 3 Ca at 2.82 Å", "Ni2": "8 Ni (4 at 2.40 and 4 at 2.44 Å) and 4 Ca at 3.12 Å [icosahedron]"}, "shortest_distances_of_other_pairs_Å": {"Ca–Ca": 3.89}, "lowest_mixture_of_other_formulas": [{"formula": "Ca2Ni7", "space_group": "R-3m", "share_of_atoms": 0.75, "formation_energy_eV_per_atom": -0.105, "structure_is_from": "the Materials Project"}, {"formula": "Ni", "share_of_atoms": 0.25}], "energy_above_that_mixture_meV_per_atom": 1}, "measured": ["Measured: density 6.61 g/cm³ (CaCu5 type, calculated from lattice parameters).", "Measured: density 6.5 g/cm³."], "structure": {"cell": {"a": 4.88, "c": 3.891}, "sites": [["Ca", "1a", 0, 0, 0], ["Ni", "2c", "1/3", "2/3", 0], ["Ni", "3g", 0.5, 0, 0.5]], "relaxed_in": "r²SCAN", "before_relaxation": {"source": "a calculated one from the Materials Project", "space_group": "P6/mmm", "cell": {"a": 4.875, "c": 3.895}, "sites": [["Ca", "1a", 0, 0, 0], ["Ni", "2c", "1/3", "2/3", 0], ["Ni", "3g", 0.5, 0, 0.5]]}}, "notes_on_the_results": {"notes": ["Another structure of this formula, one from the Materials Project in space group Imma, is level with the crystal, and has nearly the same volume.", "The relaxed crystal is itself among the listed phases, one from the Materials Project, and the Materials Project or the COD lists a sample in its space group."]}, "run_times": {"relaxation_and_ground_state": ["r²SCAN single point, 10 runs: from 8 s (6 atoms, 640 k-points, light settings) to 2.3 min (6 atoms, 640 k-points, spin-polarised, light settings) on 4 vCPUs (AMD EPYC), summing to 9.1 min.", "r²SCAN single point, 4 runs (12 atoms, spin-polarised): from 27 s to 46 s (both of those: 320 k-points, light settings) on 16 vCPUs (AMD EPYC), summing to 2.4 min.", "r²SCAN relaxation, 2 runs (spin-polarised): 28 s (6 atoms, 640 k-points, 4 steps) and 75 s (12 atoms, 252 k-points, 6 steps) on 16 vCPUs (Intel Xeon).", "r²SCAN single point with band energies (6 atoms, 1,300 k-points, bands at 234 k-points, spin-polarised): 23 s on 16 vCPUs (Intel Xeon).", "Together these used 1.8 vCPU-hours."]}}